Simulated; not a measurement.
{"material": "amorphous SiO₂/largely crystalline HfO₂ with an oxide layer of 50% Eu and 50% Rb", "family": "dipole layers between amorphous silica and largely crystalline hafnia", "design": {"dopant": "Eu", "codopant": "Rb", "share": 50}, "added_cations_1e14_per_cm2": {"Eu": 3.63, "Rb": 3.63}, "method": "Learned potentials made this structure. NEP89 quenched the two films, and PET-MAD relaxed them, and then, with every mass set to 25 u, melted the middle of the stack at 5000 K, held it at 3200 K for 4.5 ps, cooled it to 1400 K in 9 ps and then to 100 K, and relaxed it. r²SCAN in VASP at 420 eV (PAW, Γ point, dipole correction) then relaxed it for up to 12 steps, towards 0.12 eV/Å. Atoms tagged 0 stayed where the potentials put them, and those tagged 2 moved as one body. A threshold shift is the vacuum step of a blank, which is the same stack with a layer of HfO₂, less this stack's. The learned potential is poor for open 4f shells, so it melted Y in place of Eu, and only the DFT relaxation tells the two apart. There Eu is trivalent, with its 4f electrons held in the core, so their levels are left out of the gap. Our DFT code has no PAW file of Eu, Gd or Yb with 4f in the core, so VASP calculated these cells. The undoped ones are our DFT code's.", "check_against_measurements": "This method missed its check: for six elements, differences between mean shifts were 0.32 V off, where 0.25 was allowed and predicting no change gives 0.44. That supports a large change's direction, and not its size. The other quantities are unchecked. No measured shift was compared for Eu. No measured shift was compared for Rb.", "limits": "There is no silicon channel, gate metal or fixed charge, and the layer was put at the interface by hand. The potentials have no explicit long-range electrostatics. PET-MAD's energies favour large dipoles more than r²SCAN's do, so it probably exaggerates differences between layers. The slab's free faces can set its gap. The melt's height is fixed by an assumed volume for each oxide, which the added thickness mostly repeats.", "note": "This is one small glass. Its step scatters from glass to glass by 0.6 to 1.2 V, depending on the layer, so only the mean of many is a prediction. A state's shares are of its weight inside VASP's PAW spheres, and another division would give other shares.", "zero_of_the_shifts": "The blank only adds HfO₂ to HfO₂, which should shift nothing, yet its vacuum step lies 0.26 ± 0.05 V from that of the stack with no layer, for an unknown cause. So the zero of these shifts is unsure by about that much, and those from the blank were mostly more negative than the measured ones.", "threshold_shift_of_all_cells_V": {"mean": -1.35, "standard_error": 0.097, "cells": 124, "mean_from_the_stack_with_no_layer": -1.085}, "r2SCAN": {"vacuum_step_hafnia_less_silica_eV": 0.152, "slab_gap_eV": 3.882, "highest_filled_state_shares": {"O": 0.91, "Si": 0.0, "Hf": 0.04, "Rb": 0.0, "Eu": 0.04}, "lowest_empty_state_shares": {"O": 0.47, "Si": 0.25, "Hf": 0.11, "Rb": 0.03, "Eu": 0.13}, "threshold_shift_V": -1.993, "largest_force_left_eV_per_angstrom": 0.153, "dopants": {"Eu": {"effective_coordination_number": 5.51, "oxygen_bond_angstrom": 2.342, "share_of_its_oxygens_on_Si": 0.5, "share_of_its_oxygens_on_Hf": 0.65}, "Rb": {"effective_coordination_number": 6.41, "oxygen_bond_angstrom": 3.005, "share_of_its_oxygens_on_Si": 0.46, "share_of_its_oxygens_on_Hf": 0.57}}, "Si_O_Si_bridges": 43, "oxygens_on_one_Si": 10, "O_O_bonds": 0}, "structure_from_the_learned_potentials": {"cell_angstrom": [10.5, 10.5, 30.0], "elements": "O Si O Si O O Si Si O Si O Si O O O O Si O O O O Si Si O O O Si O O O O O Si O O O O Si O O O O Si O O Si Si Si O O O Si O O Si O O O O O O Si Si O O O O O Si Si Si Si O Hf O O Hf O O O Hf Hf O O O Hf O Hf O Hf O O Hf O O O O Hf O O O O O Hf Hf O O Hf Hf O O Hf Hf O Hf O O Hf O O O O O O O O Hf O Hf O Hf O O O O O O Hf O O O Hf Hf Hf Rb Eu O Rb O O O O O Eu Eu Rb O Eu Rb O", "tags": "0011100001111100010101111001100101010111011010111111001101100000000000111122222221121211112122221211111121212222222221211112222111221212111121111111111111111111", "positions_angstrom": [[10.264, 2.8, 5.768], [2.263, 7.018, 7.312], [4.407, 5.216, 12.871], [7.342, 10.371, 12.497], [3.488, 6.828, 11.303], [3.798, 2.827, 8.557], [10.419, 5.594, 7.807], [8.931, 3.667, 6.276], [3.517, 6.931, 6.309], [4.452, 6.82, 12.634], [4.577, 1.038, 10.437], [3.902, 2.496, 10.205], [6.936, 4.674, 12.344], [4.219, 8.974, 10.192], [2.628, 7.058, 8.892], [5.298, 7.05, 8.133], [6.586, 6.3, 8.725], [8.415, 9.272, 13.023], [7.691, 7.498, 8.79], [8.577, 6.591, 11.062], [1.378, 5.684, 7.129], [9.493, 9.259, 14.268], [4.993, 0.363, 14.612], [9.273, 2.464, 10.277], [0.294, 0.42, 11.219], [4.754, 1.205, 6.615], [3.985, 2.627, 6.952], [6.539, 9.899, 11.161], [9.968, 7.716, 14.498], [5.816, 10.239, 8.586], [1.142, 0.468, 6.398], [3.783, 7.635, 13.804], [9.658, 3.0, 8.838], [4.915, 4.451, 15.701], [2.437, 2.69, 6.404], [5.136, 2.935, 13.444], [10.167, 6.987, 8.584], [7.063, 6.114, 11.559], [5.0, 3.54, 10.838], [6.336, 0.34, 13.661], [7.506, 3.908, 5.49], [1.663, 8.619, 10.882], [5.313, 10.161, 10.127], [3.308, 9.922, 7.708], [0.018, 2.486, 12.706], [5.055, 7.336, 6.545], [0.518, 9.61, 10.276], [9.026, 7.465, 9.692], [6.287, 5.781, 10.185], [8.279, 1.159, 12.164], [9.573, 8.873, 10.23], [5.38, 4.05, 12.317], [1.452, 8.335, 6.804], [1.031, 9.946, 8.804], [3.016, 7.918, 10.235], [2.596, 2.504, 11.156], [5.306, 8.948, 6.322], [9.841, 4.713, 15.711], [6.072, 7.154, 12.352], [5.923, 6.235, 5.68], [10.247, 4.506, 8.99], [1.723, 9.815, 7.382], [6.281, 4.722, 6.251], [6.855, 5.044, 7.74], [4.933, 3.802, 6.323], [8.547, 2.899, 7.659], [9.44, 5.187, 6.586], [0.447, 2.175, 8.252], [0.943, 2.064, 6.683], [4.836, 10.209, 7.28], [4.369, 3.181, 14.923], [9.722, 1.649, 11.616], [1.39, 6.148, 15.844], [1.864, 6.961, 17.739], [0.685, 6.311, 24.447], [0.68, 8.753, 24.508], [9.434, 2.365, 24.085], [2.431, 6.36, 22.488], [4.18, 6.31, 24.445], [2.432, 1.113, 22.504], [2.431, 7.606, 24.077], [2.261, 4.557, 20.028], [2.278, 6.581, 19.677], [9.431, 9.085, 22.695], [9.665, 5.997, 18.251], [5.934, 2.365, 24.086], [4.005, 10.066, 20.792], [6.074, 9.149, 19.996], [5.666, 8.197, 18.036], [2.75, 8.223, 20.694], [5.928, 6.364, 22.487], [1.931, 4.686, 17.963], [0.684, 4.948, 22.97], [2.432, 3.831, 22.688], [7.683, 8.753, 24.51], [0.682, 3.51, 24.504], [7.733, 10.124, 20.805], [9.432, 7.609, 24.078], [6.058, 10.454, 18.433], [4.667, 7.65, 20.522], [7.364, 7.486, 20.069], [7.629, 7.324, 16.371], [3.409, 0.871, 18.318], [9.256, 6.267, 20.176], [4.182, 10.2, 22.986], [8.731, 9.623, 18.197], [9.435, 6.361, 22.491], [1.189, 3.993, 16.153], [7.683, 10.201, 22.988], [5.934, 3.836, 22.691], [7.683, 1.068, 24.463], [2.432, 2.363, 24.086], [0.682, 10.2, 22.987], [9.436, 3.831, 22.686], [7.685, 4.947, 22.967], [0.685, 1.066, 24.463], [4.18, 8.751, 24.506], [9.61, 9.722, 19.996], [4.183, 1.065, 24.462], [8.735, 9.945, 15.568], [5.722, 5.277, 18.493], [0.436, 5.0, 20.796], [1.989, 2.626, 20.086], [5.933, 9.089, 22.698], [7.686, 3.51, 24.501], [5.933, 1.117, 22.504], [5.931, 7.607, 24.077], [4.155, 4.832, 20.819], [7.204, 9.268, 16.998], [2.535, 8.924, 18.83], [4.182, 4.947, 22.969], [2.431, 9.086, 22.695], [7.667, 4.985, 20.8], [9.433, 1.112, 22.505], [1.016, 9.906, 20.966], [7.68, 6.313, 24.441], [2.433, 9.932, 16.173], [2.231, 0.727, 19.875], [10.265, 7.921, 20.125], [5.384, 9.761, 15.791], [4.181, 3.508, 24.502], [9.617, 6.614, 16.29], [3.969, 9.676, 17.448], [5.901, 5.975, 20.279], [1.152, 4.988, 11.745], [5.468, 6.331, 16.72], [0.454, 2.2, 16.328], [9.43, 2.743, 20.03], [4.876, 1.734, 15.539], [3.661, 0.23, 13.721], [2.697, 3.188, 14.727], [0.442, 10.057, 14.144], [3.486, 7.516, 16.763], [1.982, 8.236, 14.884], [0.328, 0.071, 16.782], [5.492, 2.393, 19.675], [0.437, 8.169, 16.977], [1.99, 1.465, 13.102], [8.223, 2.72, 14.731], [0.354, 0.553, 18.928]]}, "structure_after_r2SCAN": {"cell_angstrom": [10.5, 10.5, 30.0], "elements": "O Si O Si O O Si Si O Si O Si O O O O Si O O O O Si Si O O O Si O O O O O Si O O O O Si O O O O Si O O Si Si Si O O O Si O O Si O O O O O O Si Si O O O O O Si Si Si Si O Hf O O Hf O O O Hf Hf O O O Hf O Hf O Hf O O Hf O O O O Hf O O O O O Hf Hf O O Hf Hf O O Hf Hf O Hf O O Hf O O O O O O O O Hf O Hf O Hf O O O O O O Hf O O O Hf Hf Hf Rb Eu O Rb O O O O O Eu Eu Rb O Eu Rb O", "tags": "0011100001111100010101111001100101010111011010111111001101100000000000111122222221121211112122221211111121212222222221211112222111221212111121111111111111111111", "positions_angstrom": [[10.264, 2.8, 5.768], [2.263, 7.018, 7.312], [4.531, 4.999, 12.627], [7.428, 10.228, 12.4], [3.464, 6.818, 11.407], [3.798, 2.827, 8.557], [10.419, 5.594, 7.807], [8.931, 3.667, 6.276], [3.517, 6.931, 6.309], [4.586, 6.615, 12.61], [4.432, 0.883, 10.388], [3.924, 2.413, 10.186], [7.084, 4.501, 12.228], [4.292, 8.833, 10.161], [2.628, 7.058, 8.892], [5.298, 7.05, 8.133], [6.586, 6.3, 8.725], [8.505, 9.089, 12.821], [7.691, 7.498, 8.79], [8.642, 6.495, 10.999], [1.378, 5.684, 7.129], [9.581, 9.002, 14.063], [5.085, 0.081, 14.504], [9.283, 2.452, 10.273], [0.322, 0.41, 11.176], [4.754, 1.205, 6.615], [3.985, 2.627, 6.952], [6.579, 9.837, 11.07], [10.017, 7.44, 14.263], [5.816, 10.239, 8.586], [1.142, 0.468, 6.398], [4.102, 7.284, 13.944], [9.658, 3.0, 8.838], [5.077, 4.186, 15.494], [2.437, 2.69, 6.404], [5.292, 2.712, 13.288], [10.167, 6.987, 8.584], [7.16, 5.976, 11.513], [5.205, 3.301, 10.699], [6.44, 0.13, 13.586], [7.506, 3.908, 5.49], [1.698, 8.618, 10.881], [5.304, 10.084, 10.113], [3.308, 9.922, 7.708], [0.037, 2.427, 12.707], [5.055, 7.336, 6.545], [0.534, 9.585, 10.272], [9.035, 7.449, 9.686], [6.308, 5.72, 10.162], [8.328, 1.049, 12.11], [9.591, 8.851, 10.218], [5.546, 3.834, 12.176], [1.452, 8.335, 6.804], [1.031, 9.946, 8.804], [3.034, 7.861, 10.269], [2.673, 2.513, 11.188], [5.306, 8.948, 6.322], [9.916, 4.423, 15.545], [6.188, 7.003, 12.326], [5.923, 6.235, 5.68], [10.247, 4.506, 8.99], [1.723, 9.815, 7.382], [6.281, 4.722, 6.251], [6.855, 5.044, 7.74], [4.933, 3.802, 6.323], [8.547, 2.899, 7.659], [9.44, 5.187, 6.586], [0.447, 2.175, 8.252], [0.943, 2.064, 6.683], [4.836, 10.209, 7.28], [4.498, 2.926, 14.749], [9.745, 1.62, 11.597], [1.496, 5.811, 15.601], [1.901, 6.581, 17.586], [1.057, 5.861, 24.157], [1.052, 8.302, 24.218], [9.806, 1.914, 23.796], [2.802, 5.91, 22.198], [4.552, 5.859, 24.155], [2.804, 0.662, 22.214], [2.802, 7.156, 23.787], [2.619, 4.161, 19.749], [2.62, 6.174, 19.419], [9.803, 8.635, 22.405], [10.15, 5.702, 17.994], [6.305, 1.914, 23.796], [4.376, 9.627, 20.542], [6.381, 8.782, 19.823], [5.812, 7.989, 17.855], [3.104, 7.794, 20.44], [6.3, 5.914, 22.198], [2.132, 4.304, 17.719], [1.056, 4.497, 22.68], [2.803, 3.38, 22.399], [8.054, 8.302, 24.22], [1.054, 3.059, 24.215], [8.107, 9.679, 20.578], [9.803, 7.158, 23.789], [6.638, 10.148, 18.34], [4.995, 7.213, 20.276], [7.676, 7.103, 19.78], [7.831, 7.048, 16.234], [3.776, 0.458, 18.199], [9.634, 5.856, 19.944], [4.554, 9.749, 22.696], [9.126, 9.254, 17.948], [9.806, 5.91, 22.201], [1.295, 3.729, 15.946], [8.055, 9.75, 22.699], [6.305, 3.385, 22.401], [8.055, 0.617, 24.173], [2.804, 1.912, 23.796], [1.054, 9.749, 22.697], [9.807, 3.38, 22.397], [8.057, 4.496, 22.678], [1.057, 0.615, 24.173], [4.552, 8.301, 24.217], [9.954, 9.332, 19.768], [4.555, 0.615, 24.172], [8.824, 9.687, 15.363], [6.074, 4.969, 18.198], [0.788, 4.597, 20.51], [2.328, 2.248, 19.828], [6.305, 8.639, 22.409], [8.057, 3.059, 24.211], [6.304, 0.666, 22.214], [6.303, 7.157, 23.787], [4.521, 4.412, 20.532], [7.451, 9.006, 16.868], [2.704, 8.572, 18.656], [4.553, 4.496, 22.68], [2.803, 8.635, 22.406], [8.039, 4.588, 20.505], [9.805, 0.661, 22.215], [1.36, 9.467, 20.72], [8.052, 5.862, 24.151], [2.584, 9.667, 16.006], [2.551, 0.344, 19.715], [10.598, 7.52, 19.834], [5.531, 9.503, 15.679], [4.553, 3.058, 24.212], [9.766, 6.333, 16.05], [4.079, 9.265, 17.251], [6.255, 5.591, 20.005], [1.212, 4.842, 11.87], [5.602, 6.114, 16.456], [0.614, 1.902, 15.944], [9.703, 2.346, 19.792], [4.948, 1.478, 15.379], [3.766, -0.083, 13.591], [2.835, 2.975, 14.548], [0.527, 9.794, 13.932], [3.538, 7.188, 16.626], [2.108, 7.945, 14.712], [0.44, -0.224, 16.608], [5.851, 2.022, 19.462], [0.631, 7.866, 16.677], [1.997, 1.233, 13.128], [8.233, 2.453, 14.755], [0.664, 0.238, 18.78]]}, "run_times": ["melt and quench of 2 cells with the learned potential PET-MAD, 64 runs (160 atoms): 1,997 to 6,272 s each on 4 vCPUs (AMD EPYC, Intel Xeon).", "r²SCAN relaxation in VASP, 124 runs (160 atoms): 859 to 5,820 s each on 16 vCPUs (AMD EPYC, Intel Xeon).", "HSE06 single point in VASP, 4 runs (160 atoms): 1,174 to 1,704 s each on 16 vCPUs (AMD EPYC).", "r²SCAN relaxation in VASP, with no result as it passed its time limit: 24,004 s on 16 vCPUs (AMD EPYC)."]}